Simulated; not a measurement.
{"formula": "Ti5GeSb2", "space_group": "I4/mcm", "property": "surface energy and work function", "of": {"face": "(1 0 1)", "termination": "Ti, with Sb at 0.42 Å beneath it as cut"}, "method": {"name": "r²SCAN on a slab", "program": "dft", "known_error": "In our r²SCAN tests, work functions were 0.2 eV too low on average and up to 0.7 (37 faces of 16 crystals), and five elements' mean surface energies within 21% of measurement; compounds' are untested."}, "notes": ["The surface stress is rough: in our test on one face of a metal, it went from 0.8 to 1.9 N/m with the mesh and the thickness.", "The cut breaks 24.8 Ti–Ti (2.59 to 3.34 Å), 19.8 Ti–Sb (2.74 to 3.03 Å), 6.6 Ti–Ge (2.69 Å) and 1.7 Ge–Ge (2.59 Å) bonds per nm², for the two new faces together.", "The slab is bare and stoichiometric. A learned potential (PET-OMat) chose its cut and starting positions, from which r²SCAN relaxed it. A reconstruction may have been missed, and no other thickness was tried.", "The values leave out spin–orbit coupling."], "structure": {"cell": {"a": 10.413, "c": 5.177}, "sites": [["Ti", "4b", 0, 0.5, 0.25], ["Ti", "16k", 0.0736, 0.214, 0], ["Ge", "4a", 0, 0, 0.25], ["Sb", "8h", 0.1639, 0.6639, 0]], "relaxed_in": "r²SCAN", "starting_structure": "a calculated one from the Materials Cloud three-dimensional crystals database, as copied in the data set Massive Atomic Diversity", "slab": {"atoms": 48, "thickness_A": 13.9, "surface_cell": {"a": 7.8, "b": 7.8, "gamma": 83.7}}}, "values": {"surface_energy_J_per_m2": 1.53, "work_function_eV": 3.88, "tensile_surface_stress_averaged_over_directions_N_per_m": 1.5, "outer_atoms_move_out_from_slab_middle_A": {"Ti": -0.36}}, "ground_state": {"method": "r²SCAN", "program": "dft", "energy_above_hull_meV_per_atom": 0, "magnetic_order": "none"}, "run_times": {"this_property": ["The learned potential PET-OMat, first guess at the structure, which DFT may not use (16 atoms): 9 s on 4 vCPUs (AMD EPYC).", "The learned potential PET-OMat, screening and relaxations of candidate slabs, 4 runs (at most 112 atoms): from 58 s (1 face) to 2.2 min (12 faces) on 16 vCPUs, summing to 5.6 min.", "r²SCAN relaxation in a fixed cell, 3 runs (cell with vacuum): from 38 s (32 atoms, 28 k-points, 5 steps) to 74 s (48 atoms, 25 k-points, 5 steps) on 16 vCPUs (AMD EPYC), summing to 2.6 min.", "r²SCAN single point, 6 runs: from 19 s (16 atoms, 686 k-points) to 66 s (48 atoms, 49 k-points, cell with vacuum) on 16 vCPUs (AMD EPYC), summing to 4.9 min.", "Together these used 3.5 vCPU-hours.", "These runs were for 3 cuts of its faces together."]}}